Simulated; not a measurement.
{"formula": "HgBeO2", "space_group": "I-42d", "property": "relaxed structure and formation energy", "method": {"name": "r²SCAN", "program": "dft", "known_error": "On oxides and halides in our tests, it missed measured formation enthalpies by 0.07 eV per atom and volumes by 1% on average. Its competing phases and elements may have used any of our builds. Put on one zero, their energies agreed within 0.13 meV per atom in nine of ten, but about one magnetic run in fifty ended in another state."}, "notes": ["A learned potential took the relaxation's first steps, and DFT finished it. No distortion of lower symmetry was looked for, except any that an order of spins or orbitals brings, so the crystal may be unstable against one.", "The values with spin–orbit coupling rest on a further run, with no atom moved. All the others leave it out.", "The hull is built from a list of measured and predicted phases of these elements, in the same method. Most of those were relaxed by a learned potential and then loosely by DFT, which in a few left the potential's cell as it was.", "The formation energy is relative to solid Hg, hcp Be and O₂ molecules.", "Our list of phases has no other structure of this formula, so none was compared."], "caution": "Some of these results are doubtful; see the notes after them.", "values": {"formation_energy_eV_per_atom": -1.542, "energy_above_hull_meV_per_atom": 148, "cohesive_energy_eV_per_atom": 4.03, "band_gap_eV": 0.49, "gap_is_direct": false, "least_direct_gap_eV": 0.76, "density_g_per_cm3": 9.28, "volume_Å3_per_atom": 10.81, "magnetic_order": "none", "formation_energy_with_spin_orbit_eV_per_atom": -1.541, "band_gap_with_spin_orbit_eV": 0.45, "least_direct_gap_with_spin_orbit_eV": 0.71, "dimensions_of_bonding": 3, "is_polar": false, "nearest_neighbours_Å": {"Be–O": 1.66, "Hg–O": 2.29}, "neighbours": {"Hg": "4 O at 2.29 Å [HgO₄, with angles of 101 and 129°]", "Be": "4 O at 1.66 Å [BeO₄ tetrahedron]", "O": "2 Be at 1.66 Å (135° apart) and 2 Hg at 2.29 Å"}, "shortest_distances_of_other_pairs_Å": {"Hg–Hg": 3.06, "Hg–Be": 3.06, "Be–Be": 3.06}, "lowest_mixture_of_other_formulas": [{"formula": "BeO", "space_group": "P6_3mc", "share_of_atoms": 0.5, "formation_energy_eV_per_atom": -2.978, "structure_is_from": "the Materials Project"}, {"formula": "HgO", "space_group": "Pnma", "share_of_atoms": 0.5, "formation_energy_eV_per_atom": -0.403, "structure_is_from": "the Materials Project"}], "energy_above_that_mixture_meV_per_atom": 148}, "structure": {"cell": {"a": 4.696, "c": 7.843}, "sites": [["Hg", "4a", 0, 0, 0], ["Be", "4b", 0, 0, 0.5], ["O", "8d", 0.3635, 0.25, 0.125]], "relaxed_in": "r²SCAN", "before_relaxation": {"source": "a calculated one from the Alexandria database", "space_group": "I-42d", "cell": {"a": 4.744, "c": 7.987}, "sites": [["Hg", "4a", 0, 0, 0], ["Be", "4b", 0, 0, 0.5], ["O", "8d", 0.366, 0.25, 0.125]]}}, "notes_on_the_results": {"notes": ["With a gap as narrow as this crystal's, r²SCAN can put the wrong valley lowest, as it does in Ge.", "Through its 4 O, Hg shares corners with 4 Hg (Hg–O–Hg 84°) and 8 Be. Through its 4 O, Be shares corners with 8 Hg and 4 Be (Be–O–Be 135°).", "No moments survive from a start with parallel spins.", "The band gap is indirect, from a point near k = (0.61, 0, 0.03) to Γ. The least direct gap lies at Γ. Here k is in the reciprocal axes of the conventional cell.", "In r²SCAN, a gap as narrow as this crystal's is often half the real one, or less."]}, "run_times": {"relaxation_and_ground_state": ["The learned potential PET-MAD, first guess at the structure, which DFT may not use (8 atoms): 12 s on 4 vCPUs (Intel Xeon).", "r²SCAN single point, 4 runs (8 atoms): from 5 s (128 k-points) to 11 s (432 k-points) on 4 vCPUs (AMD EPYC), summing to 34 s.", "r²SCAN relaxation (8 atoms, 200 k-points, 5 steps): 10 s on 4 vCPUs (AMD EPYC).", "r²SCAN single point with band energies, 3 runs (8 atoms, 245 k-points): from 8 s (bands at 14 k-points) to 13 s (bands at 164 k-points) on 4 vCPUs (AMD EPYC), summing to 29 s.", "r²SCAN+SOC single point with band energies (8 atoms, 128 k-points, bands at 11 k-points): 13 s on 4 vCPUs (AMD EPYC).", "Together these used 6.5 vCPU-minutes."]}}